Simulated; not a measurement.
{"formula": "La4RhIn12", "space_group": "Im-3m", "property": "phonon-limited electrical resistivity", "method": {"name": "Harmonic phonons and their coupling to the electrons by linear response in r²SCAN, without spin–orbit coupling, and then the Boltzmann equation, whose result our own script scales to the converged plasma energy", "program": "dft", "known_error": "In our tests it gave 0.35 to 1.6 times the measured resistivities of 37 compounds, and typically 0.85 times."}, "notes": ["The mesh of phonons stands for a supercell 17 Å wide. The electrons' smearing of 0.4 eV, with which the phonons were calculated, can hide a weak charge-density wave. For the sums over the Fermi surface, the phonons and their coupling were interpolated onto a much denser mesh.", "The wire is a square one along an edge of the cubic cell, whose walls scatter every electron diffusely. Wires in other directions may differ: in our two tests on cubic metals, they gave up to 7% more in NiAl, and about twice as much in ReO₃.", "In our tests on 20 superconductors, λ in r²SCAN was typically 1.5 times the value inferred from experiment."], "caution": "Some of these results are doubtful; see the notes after them.", "structure": {"cell": {"a": 9.573}, "sites": [["La", "8c", 0.25, 0.25, 0.25], ["Rh", "2a", 0, 0, 0], ["In", "12d", 0.25, 0, 0.5], ["In", "12e", 0.2807, 0, 0]], "relaxed_in": "r²SCAN", "starting_structure": "a calculated one from the Alexandria database"}, "values": {"resistivity_300K_microohm_cm": 30, "resistivity_rise_300K_percent_per_K": 0.35, "resistivity_77K_microohm_cm": 6.0, "resistivity_of_8nm_wire_along_best_of_three_axes_300K_microohm_cm": 64, "current_weighted_mean_free_path_300K_nm": 9.7, "drude_lifetime_300K_fs": 15, "electronic_thermal_conductivity_by_wiedemann_franz_300K_W_per_m_K": 25, "plasma_energy_eV": 3.3, "root_mean_square_fermi_speed_1e6_m_per_s": 0.58, "states_of_both_spins_at_fermi_level_per_eV_per_atom": 0.33, "electron_phonon_coupling_lambda": 0.29, "transport_electron_phonon_coupling": 0.29, "phonon_energy_below_which_half_of_the_transport_coupling_lies_meV": 11, "phonon_energy_below_which_half_of_the_resistivity_at_77K_lies_meV": 11}, "ground_state": {"method": "r²SCAN", "program": "dft", "energy_above_hull_meV_per_atom": 0, "magnetic_order": "none"}, "notes_on_the_results": {"notes": ["In μΩ cm, the resistivity is 1207 times the transport coupling, λ_tr, over the square of the plasma energy in eV, times 0.98 for how fully 300 K excites the phonons, and times 0.97 for the rest: the current favours the states that scatter least, and the bands change within kT of the Fermi level. The rise with temperature and the value at 77 K are by Ziman's formula, which at 77 K lay 10 to 80% above the full Boltzmann equation in our tests.", "The mean free path isn't scaled to the converged plasma energy, and its convergence with the mesh for the Fermi surface wasn't checked. With an eighth of the points on the mesh for the Fermi surface, the resistivity comes out 2% lower, and the wire's differs by 1%. The full mesh's density of states is within 3% of the converged one. The phonons' own mesh wasn't refined."]}, "run_times": {"this_property": ["r²SCAN single point, 2 runs (17 atoms): 13 s (3×3×3 k-mesh) and 24 s (6×6×6 k-mesh) on 4 vCPUs (Intel Xeon).", "r²SCAN relaxation (17 atoms, 5×5×5 k-mesh, 2 steps): 8 s on 16 vCPUs (Intel Xeon).", "r²SCAN DFPT electron–phonon coupling with its ground state, Boltzmann resistivity and Eliashberg equations (17 atoms, 4×4×4 k-mesh, 2×2×2 q-mesh, 10×10×10 fine k- and q-mesh): 26 min on 60 vCPUs (Intel Xeon).", "Together these used 26 vCPU-hours."]}}